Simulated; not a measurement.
{"formula": "Sr3Pd2Bi4", "space_group": "C2/m", "property": "optical response and colour of a metal", "method": {"name": "r²SCAN+rVV10", "program": "dft", "known_error": "In our tests on 21 metals, its reflectance near 633 nm missed the measured one by 4 percentage points in the median, but by 19 to 28 in copper, TiN and AuAl₂, and in an earlier test by 38 in VN."}, "notes": ["The spectrum is that of independent particles, without local fields or spin–orbit coupling. The free electrons' damping isn't calculated, but taken as 0.1 eV. The transitions between bands are smeared by 0.1 eV, and their lifetimes, which would smooth peaks and dips, are left out.", "A reflectance is a flat surface's at normal incidence, and the colour is that of its mirror reflection in daylight. They and ε are means over polarisations. The film is free-standing and has that mean ε, and the sunlight is AM1.5G. The sphere is far smaller than the wavelength, and a value for a range is a mean over photon energy.", "The lowest plasmon is taken as the first energy at which ε₁ rises through zero with an ε₂ under 2, or under 5 if that zero is sharp. The strongest peak of energy loss can lie far higher. Over 8 eV ε₁ often grazes zero, so the plasmon can be many eV wide, and another zero could have counted. Its energy hasn't been tested against measurement."], "values": {"unscreened_plasma_energy_of_free_electrons_eV": 1.54, "least_unscreened_plasma_energy_over_polarisations_eV": 0.77, "polarisation_of_plasmon_and_onset": "in the direction in which the crystal conducts best", "lowest_plasmon_eV": 11.01, "interband_onset_eV": null, "reflectance_percent": {"450 nm": 51, "550 nm": 48, "633 nm": 49, "650 nm": 49}, "permittivity_at_633_nm": {"ε1": 6.7, "ε2": 20}, "interband_ε2": {"0.5 eV": 18, "0.75 eV": 13, "1 eV": 15, "1.25 eV": 15, "1.5 eV": 16, "2 eV": 20, "3 eV": 11, "5 eV": 6.7}, "colour_CIELAB": {"L*": 75, "a*": 2, "b*": -2, "C*": 2}, "sunlight_absorbed_by_an_opaque_piece_percent": 54, "daylight_through_a_10_nm_film_percent": 25, "width_of_hyperbolic_range_eV": 0.0, "absorption_of_a_small_sphere_in_water_um2_per_um3": {"400 to 700 nm": 14, "700 to 1350 nm": 3.5}, "mean_interband_ε2_from_800_to_2500_nm": 15}, "structure": {"cell": {"a": 12.648, "b": 4.913, "c": 9.06, "beta": 100.85}, "sites": [["Sr", "2a", 0, 0, 0], ["Sr", "4i", 0.3502, 0, 0.3436], ["Pd", "4i", 0.4184, 0, 0.7286], ["Bi", "4i", 0.082, 0, 0.3888], ["Bi", "4i", 0.2739, 0, 0.909]], "relaxed_in": "r²SCAN+rVV10", "starting_structure": "a calculated one from the Alexandria database"}, "ground_state": {"method": "r²SCAN+rVV10", "program": "dft", "energy_above_hull_meV_per_atom": 62, "magnetic_order": "none"}, "notes_on_the_results": {"notes": ["The free electrons' plasma energy is 1.54 eV (2.0 along b, 1.6 at 33° from c and 0.8 at 44° from a). The plasmon is given for light polarised in the direction in which the crystal conducts best. That polarisation's ε₁ first rises through zero at 0.60 eV, but with an ε₂ of 22 that is too damped to count as a plasmon. The lowest zero that is sharp, or has little loss, is the plasmon at 11.01 eV.", "Up to 8 eV, the mean ε₂ of the transitions between bands has a local peak of 21 at 1.9 eV. For light polarised in the direction in which the crystal conducts best, the ε₂ of the transitions between bands is already over 1 at 0.3 eV, the lowest energy that is looked at, so no onset is given. A clear window, in which it stays under 1 just above the plasmon, is looked for only where the plasmon lies under 5 eV.", "At 633 nm, by axis, ε is 2.9 + 30i at 29° from c, 6.8 + 20i along b and 10 + 11i at 40° from a. Depending on the polarisation, the reflectance runs from 38 to 59%, a contrast of 21 points.", "The absorption of a small sphere of it in water has no strong, clear peak between 0.5 and 5 eV, but rises to 71 μm² per μm³ by 5 eV. The sphere's plasmon needs ε₁ near −3.5 and a small ε₂.", "From 2.02 eV to 5.50 eV, ε₁ is negative for one polarisation and positive for another, and that is the widest of several such stretches. But to count as hyperbolic it has to be larger in size than ε₂ in both, and no such range is 0.05 eV wide. Within that stretch it comes nearest at 4.88 eV, where ε is −2.6 + 6.6i along b and 2.9 + 7.3i at 44° from a."]}, "run_times": {"this_property": ["r²SCAN+rVV10 single point with independent-particle optics (9 atoms, 225 k-points, 164 bands, k·p interpolation between the k-points): 60 s on 16 vCPUs (AMD EPYC)."]}}